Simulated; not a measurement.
{"formula": "CaHPO4·2H2O", "space_group": "Cc", "property": "electric field gradients and quadrupole couplings", "method": {"name": "r²SCAN+rVV10", "program": "dft", "known_error": "In our tests on 74 crystals, 83 quadrupole couplings of various elements lay typically 10% from the measured ones, and within 25% four times in five, though small ones can be far off."}, "notes": ["The gradients are for atoms at rest. Vzz is the tensor's principal value of largest size. A coupling is the size of eQVzz/h, for the isotope's tabulated quadrupole moment Q (Stone, IAEA, INDC(NDS)-0833, 2021). A site's number counts its element's sites in the structure's order.", "Our tests had no ²H. Where water or a CH₃, NH₃ or NH₄ group turns, a measured coupling is an average, and can be far smaller.", "The remaining notes are on the crystal's structure and ground state.", "The gap in r²SCAN+rVV10 is typically 20 to 30% too narrow, by our tests."], "caution": "Some of these results are doubtful; see the notes after them.", "values": {"sites": {"Ca": {"Vzz_1e21_V_per_m2": -1.56, "asymmetry": 0.87, "isotope": "43Ca", "quadrupole_coupling_size_MHz": 1.54, "highest_NQR_line_MHz": 0.303}, "H1": {"Vzz_1e21_V_per_m2": 3.7, "asymmetry": 0.13, "isotope": "2H", "quadrupole_coupling_size_MHz": 0.256, "highest_NQR_line_MHz": 0.2}, "H2": {"Vzz_1e21_V_per_m2": 3.15, "asymmetry": 0.12, "isotope": "2H", "quadrupole_coupling_size_MHz": 0.217, "highest_NQR_line_MHz": 0.169}, "H3": {"Vzz_1e21_V_per_m2": 3.26, "asymmetry": 0.12, "isotope": "2H", "quadrupole_coupling_size_MHz": 0.226, "highest_NQR_line_MHz": 0.176}, "H4": {"Vzz_1e21_V_per_m2": 3.7, "asymmetry": 0.14, "isotope": "2H", "quadrupole_coupling_size_MHz": 0.256, "highest_NQR_line_MHz": 0.201}, "H5": {"Vzz_1e21_V_per_m2": 2.7, "asymmetry": 0.1, "isotope": "2H", "quadrupole_coupling_size_MHz": 0.186, "highest_NQR_line_MHz": 0.144}, "P": {"Vzz_1e21_V_per_m2": 4.32, "asymmetry": 0.44}, "O1": {"Vzz_1e21_V_per_m2": 8.05, "asymmetry": 0.12, "Vzz_axis": "towards a neighbouring P", "isotope": "17O", "quadrupole_coupling_size_MHz": 4.99, "highest_NQR_line_MHz": 1.49}, "O2": {"Vzz_1e21_V_per_m2": 11.1, "asymmetry": 0.94, "Vzz_axis": "at 33° to the line to its nearest atom, an H", "isotope": "17O", "quadrupole_coupling_size_MHz": 6.87, "highest_NQR_line_MHz": 1.84}, "O3": {"Vzz_1e21_V_per_m2": -12.1, "asymmetry": 0.87, "Vzz_axis": "at 89° to the line to its nearest atom, an H", "isotope": "17O", "quadrupole_coupling_size_MHz": 7.49, "highest_NQR_line_MHz": 2.02}, "O4": {"Vzz_1e21_V_per_m2": -14.5, "asymmetry": 0.76, "Vzz_axis": "at 89° to the line to its nearest atom, an H", "isotope": "17O", "quadrupole_coupling_size_MHz": 8.95, "highest_NQR_line_MHz": 2.47}, "O5": {"Vzz_1e21_V_per_m2": 8.08, "asymmetry": 0.06, "Vzz_axis": "towards a neighbouring P", "isotope": "17O", "quadrupole_coupling_size_MHz": 5.0, "highest_NQR_line_MHz": 1.5}, "O6": {"Vzz_1e21_V_per_m2": 7.93, "asymmetry": 0.27, "Vzz_axis": "towards a neighbouring P", "isotope": "17O", "quadrupole_coupling_size_MHz": 4.91, "highest_NQR_line_MHz": 1.45}}}, "structure": {"cell": {"a": 6.279, "b": 15.057, "c": 5.773, "beta": 119.43}, "sites": [["Ca", "4a", 0, 0.171, 0], ["H", "4a", 0.0973, 0.4341, 0.0972], ["H", "4a", 0.2435, 0.0867, 0.5341], ["H", "4a", 0.2494, 0.0079, 0.3588], ["H", "4a", 0.2663, 0.4874, 0.753], ["H", "4a", 0.2919, 0.3296, 0.8895], ["P", "4a", 0.4823, 0.1771, 0.9857], ["O", "4a", 0.0731, 0.2822, 0.3099], ["O", "4a", 0.2199, 0.3683, 0.7276], ["O", "4a", 0.2475, 0.0732, 0.3688], ["O", "4a", 0.2622, 0.4482, 0.2377], ["O", "4a", 0.2879, 0.1059, 0.8517], ["O", "4a", 0.387, 0.2472, 0.1061]], "relaxed_in": "r²SCAN+rVV10", "starting_structure": "a measured one, of the deuterated compound, from the Crystallography Open Database"}, "ground_state": {"method": "r²SCAN+rVV10", "program": "dft", "energy_above_hull_meV_per_atom": 0, "magnetic_order": "none"}, "notes_on_the_results": {"notes": ["By Löwdin's projections, O2's p orbital along the axis of Vzz holds 1.48 electrons, and the two across it 1.79 each on average; O3's p orbital along the axis of Vzz holds 1.90 electrons, and the two across it 1.58 each on average; O4's p orbital along the axis of Vzz holds 1.94 electrons, and the two across it 1.57 each on average. These counts move charge from anions to cations, so they compare only between sites with like neighbours, and to about 0.03 electron. In our tests such counts followed large changes of a gradient, but not always those of about 10%.", "Where the asymmetry is near 1, Vzz's sign and axis say little."]}, "run_times": {"this_property": ["r²SCAN+rVV10 single point with electric field gradients (26 atoms, 162 k-points): 15 s on 16 vCPUs (AMD EPYC).", "r²SCAN+rVV10 single point (26 atoms, 162 k-points): 17 s on 16 vCPUs (AMD EPYC).", "Together these used 8.5 vCPU-minutes."]}}